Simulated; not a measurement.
{"material": "TiCr₂ on AlGaN₂(000-1)", "family": "contacts to nitride semiconductors", "design": {"semiconductor": "AlGaN2", "face": "(000-1)", "contact": "TiCr2"}, "name": "TiCr₂ on AlGaN₂(000-1)", "semiconductor": "AlGaN2", "semiconductor_face": "(000-1)", "contact": "TiCr2", "contact_structure": "relaxed from COD 1525361", "contact_space_group": "P6_3/mmc", "spin": "none, so any magnetic order is left out", "terminating_element": null, "segregated_element": null, "method": "Periodic cells of alternating semiconductor and contact, each with two interfaces and its own orientation of the contact, which takes the strain. The learned potential PET-MAD chose each cell's endings and arrangement. Our DFT code then relaxed all but the semiconductor's middle in r²SCAN (PAW, 480 eV). A barrier joins r²SCAN's Fermi level to the bulk's HSE06 band edges through the electrostatic potential in that middle, with spin–orbit coupling in the valence edge. It is the named face's, and the interface energy is the mean of that face's and the opposite one's. The interface energy is against the bulk semiconductor and the strained contact, whose strain energy is the learned potential's, at the chemical potentials given, which are in the middle of any range that is left free, and against the pure element for any added atoms. That with no reservoir has each cell at the potentials that favour it least, of those that the two crystals allow with the difference between the two mixed elements held as given. A relaxation has settled once its forces are under 0.12 eV/Å and the next step promises under 0.03 eV, or once they are under 0.35 eV/Å and two steps have gained under 0.03 eV.", "check_against_measurements": {"summary": "This method failed its comparison with measurements on such contacts. Against published electron barriers of 13 contacts on GaN and AlN, it was 1.16 eV off (root mean square), though studies of n-type and p-type layers differ by more than that among themselves. Within one study, the difference between two contacts was 1.00 eV off, which is worse than the 0.42 eV of predicting none. AlGaN₂, BN, most compounds and interface energies are unchecked. That comparison came before the search was made to favour stoichiometric faces, and a rerun of most of its cases was still worse than predicting none. The calculated gaps of GaN and AlN are 3.15 and 5.61 eV, against a measured 3.43 (Liu et al., MRS Proceedings) and 6.02 (Physical Review B 82, 075208, 2010). So these values are this method's, and aren't known to be a real contact's.", "properties": {}}, "notes": ["with one cell, the barrier is that of the arrangement found, and another search could give a different one", "across this face the ordered alloy is a stack of pure planes, and each face is tried with only three of its four endings, so which parent compound's layer the contact meets, and a surplus of up to a plane, needn't be a preference", "on this polar face the barrier is rough, as the potential's slope in the semiconductor's middle is followed in a straight line to the face", "every interface is clean and at 0 K; the search lets the outer 3 to 4 Å of each crystal mix, which for a reactive metal can take up most or all of the contact, as that may be only 11 Å thick", "the search is short and can miss the lowest arrangement, and the barriers have no image lowering or band bending", "the k-mesh is shifted to leave out the zone's centre, so states at a band's very edge aren't sampled; a negative barrier means that the Fermi level lies in the band, and its size is rough", "VASP supplied the band edges' small steps from the k-mesh to the true extrema, and the spin–orbit shift", "the two mixed elements' chemical potentials differ as the energies of formation of AlN and GaN do, or as nearly as the contact allows", "in choosing the cells, any more or less N than a stoichiometric face has was priced at whichever end of the semiconductor's range of chemical potentials favours it least", "AlGaN₂ is an ordered crystal, which stands for the alloy with equal parts", "the search could add or remove outer atoms, so the element that meets the contact needn't be the one that usually ends this face"], "caution": "Some of these results are doubtful; see the notes after them.", "electron_barrier_eV": 1.1, "hole_barrier_eV": 3.08, "hse06_band_gap_eV": 4.18, "interface_energy_J_per_m2": 0.03, "interface_energy_with_no_reservoir_J_per_m2": 0.84, "values_are": "means over the cells", "cells_without_a_result": 0, "barrier_standard_error_eV": 0.27, "barrier_standard_error_is": "from the 0.27 eV by which such a contact's cells usually scatter", "chemical_potentials_against_the_elements_eV": {"Al": -2.6, "Ga": -0.65, "N": -0.65, "Ti": -0.12, "Cr": -0.06}, "cells": [{"contact_face": "(0001)", "contact_strains_percent": [-1.0, -1.0], "area_angstrom2": 60.0, "formula": "Al27Cr51Ga28N63Ti33", "electron_barrier_eV": 1.1, "hole_barrier_eV": 3.08, "interface_energy_J_per_m2": 0.03, "rough_electron_barrier_at_the_opposite_face_eV": 0.61, "k_mesh": [4, 4, 1], "largest_force_eV_per_angstrom": 0.085, "relaxation_settled": true, "thickest_mixed_layer_angstrom": 0.6, "contact_atoms": 84, "contact_atoms_over_3.6_angstrom_from_the_semiconductors": 57, "structure_from_the_learned_potential": {"lattice_angstrom": [[6.291, 5.448, 0.0], [-7.864, 2.724, 0.0], [2.055, -1.71, 39.661]], "species": ["Cr", "Cr", "Cr", "Cr", "Cr", "Cr", "Cr", "Cr", "Cr", "Ti", "Ti", "Ti", "Cr", "Cr", "Cr", "Ti", "Ti", "Ti", "N", "N", "N", "N", "N", "N", "N", "Ti", "Ti", "Ga", "Ga", "N", "N", "N", "N", "N", "N", "N", "Ga", "Ga", "Ga", "Ga", "Ga", "Al", "Al", "Al", "Al", "Al", "Al", "Al", "N", "N", "N", "N", "N", "N", "N", "Ga", "Ga", "Ga", "Ga", "Ga", "Ga", "Ga", "N", "N", "N", "N", "N", "N", "N", "Al", "Al", "Al", "Al", "Al", "Al", "Al", "N", "N", "N", "N", "N", "N", "N", "Ga", "Ga", "Ga", "Ga", "Ga", "Ga", "Ga", "N", "N", "N", "N", "N", "N", "N", "Al", "Al", "Al", "Al", "Al", "Al", "Al", "N", "N", "N", "N", "N", "N", "N", "Ga", "Ga", "Ga", "Ga", "Ga", "Ga", "Ga", "N", "N", "N", "N", "N", "N", "N", "Al", "Al", "Al", "Al", "Al", "Al", "Ti", "N", "N", "N", "N", "N", "N", "N", "Ti", "Ti", "Ti", "Cr", "Cr", "Cr", "Ti", "Ti", "Ti", "Cr", "Cr", "Cr", "Cr", "Cr", "Cr", "Cr", "Cr", "Cr", "Ti", "Ti", "Ti", "Cr", "Cr", "Cr", "Ti", "Ti", "Ti", "Cr", "Cr", "Cr", "Cr", "Cr", "Cr", "Cr", "Cr", "Cr", "Ti", "Ti", "Ti", "Cr", "Cr", "Cr", "Ti", "Ti", "Ti", "Cr", "Cr", "Cr", "Cr", "Cr", "Cr", "Cr", "Cr", "Cr", "Ti", "Ti", "Ti", "Cr", "Cr", "Cr", "Ti", "Ti", "Ti"], "cartesian_positions_angstrom": [[-1.284, 2.953, -13.315], [1.885, 5.705, -13.296], [-5.94, 2.031, -13.316], [0.304, 1.192, -13.383], [-5.066, 4.385, -13.42], [-0.475, 5.27, -13.35], [-2.027, 0.732, -13.243], [-2.774, 4.84, -13.318], [3.531, 3.934, -13.273], [-3.552, 2.431, -11.756], [1.079, 3.467, -12.136], [-2.007, 7.187, -11.622], [-6.15, 3.584, -11.483], [-1.582, 4.263, -11.109], [3.248, 5.246, -10.949], [-0.705, 1.767, -10.844], [0.417, 5.896, -10.923], [-3.957, 5.275, -11.007], [-3.128, 3.66, -9.995], [-0.01, 3.704, -10.126], [-4.339, 1.042, -9.9], [3.207, 3.751, -9.666], [-1.486, 6.071, -10.098], [4.654, 5.9, -9.932], [-6.726, 3.64, -9.625], [-4.857, 2.876, -9.58], [1.579, 2.803, -9.593], [-1.565, 6.368, -8.177], [-1.589, 0.837, -8.038], [-3.034, 5.434, -7.258], [-0.007, 5.507, -7.323], [-1.689, 8.066, -7.222], [-4.713, 2.743, -7.382], [-1.561, 2.672, -7.33], [1.554, 2.788, -7.35], [3.18, 5.484, -7.182], [1.649, 6.256, -7.92], [-6.468, 3.596, -7.639], [3.307, 3.695, -7.763], [-3.025, 3.688, -7.973], [-0.112, 3.731, -7.917], [-4.701, 2.724, -5.404], [-3.105, 5.434, -5.36], [-1.565, 2.704, -5.386], [-0.008, 5.47, -5.389], [-0.044, -0.043, -5.34], [1.569, 2.755, -5.381], [3.154, 5.468, -5.315], [-6.298, 3.634, -4.899], [3.159, 3.624, -4.842], [-3.137, 3.615, -4.845], [-1.565, 6.341, -4.789], [-1.568, 0.916, -4.794], [-0.004, 3.644, -4.854], [1.564, 6.369, -4.833], [-6.291, 3.632, -2.846], [3.145, 3.632, -2.846], [-3.145, 3.632, -2.846], [-1.573, 6.356, -2.846], [-1.573, 0.908, -2.846], [0.0, 3.632, -2.846], [1.573, 6.356, -2.846], [-4.718, 2.724, -2.178], [-3.145, 5.448, -2.178], [-1.573, 2.724, -2.178], [0.0, 5.448, -2.178], [0.0, 0.0, -2.178], [1.573, 2.724, -2.178], [3.145, 5.448, -2.178], [-4.718, 2.724, -0.286], [-3.145, 5.448, -0.286], [-1.573, 2.724, -0.286], [0.0, 5.448, -0.286], [0.0, 0.0, -0.286], [1.573, 2.724, -0.286], [3.145, 5.448, -0.286], [-6.291, 3.632, 0.286], [3.145, 3.632, 0.286], [-3.145, 3.632, 0.286], [-1.573, 6.356, 0.286], [-1.573, 0.908, 0.286], [0.0, 3.632, 0.286], [1.573, 6.356, 0.286], [-6.291, 3.632, 2.252], [3.145, 3.632, 2.252], [-3.145, 3.632, 2.252], [-1.573, 6.356, 2.252], [-1.573, 0.908, 2.252], [0.0, 3.632, 2.252], [1.573, 6.356, 2.252], [-4.718, 2.724, 2.919], [-3.145, 5.448, 2.919], [-1.573, 2.724, 2.919], [0.0, 5.448, 2.919], [0.0, 0.0, 2.919], [1.573, 2.724, 2.919], [3.145, 5.448, 2.919], [-4.716, 2.728, 4.793], [-3.147, 5.446, 4.792], [-1.576, 2.716, 4.801], [0.002, 5.449, 4.798], [-0.004, 0.008, 4.799], [1.576, 2.723, 4.796], [3.157, 5.451, 4.8], [-6.289, 3.631, 5.404], [3.148, 3.631, 5.405], [-3.148, 3.633, 5.405], [-1.582, 6.362, 5.379], [-1.571, 0.907, 5.434], [-0.002, 3.623, 5.38], [1.583, 6.362, 5.383], [-1.595, 6.381, 7.303], [1.604, 6.366, 7.309], [-0.017, 3.608, 7.306], [3.15, 3.635, 7.34], [-3.149, 3.636, 7.344], [-6.29, 3.625, 7.341], [-1.566, 0.911, 7.406], [-0.001, 5.453, 7.896], [1.568, 2.726, 8.051], [-3.144, 5.45, 8.056], [-4.724, 2.726, 8.064], [-1.584, 2.754, 8.062], [3.126, 5.427, 8.072], [-7.831, 2.715, 8.075], [-0.004, 5.484, 9.686], [-3.058, 5.406, 9.91], [-4.758, 2.697, 9.922], [-1.597, 2.762, 9.95], [3.152, 5.439, 9.957], [-7.819, 2.717, 9.964], [1.616, 2.844, 10.045], [-1.554, 0.918, 10.33], [1.501, 6.314, 10.518], [-1.483, 6.304, 10.532], [-0.055, 3.769, 10.539], [-3.201, 3.594, 10.645], [-6.29, 3.67, 10.748], [3.346, 3.638, 10.751], [-4.654, 4.473, 12.116], [0.025, 5.31, 12.173], [-1.57, 0.828, 12.277], [0.458, 2.632, 12.326], [-2.479, 6.387, 12.347], [-4.182, 1.554, 12.348], [2.705, 4.394, 12.96], [-6.758, 2.715, 12.976], [-2.142, 3.53, 13.005], [1.08, 6.256, 14.418], [-1.264, 5.819, 14.424], [0.287, 4.019, 14.435], [1.898, 2.188, 14.44], [-4.431, 3.118, 14.448], [-3.651, 5.347, 14.456], [-0.497, 1.734, 14.483], [5.019, 4.926, 14.502], [-2.837, 1.27, 14.512], [-2.064, 3.558, 15.95], [-6.769, 2.647, 15.938], [2.658, 4.455, 15.942], [-2.585, 6.28, 16.419], [0.561, 2.649, 16.412], [-4.156, 1.736, 16.419], [-4.681, 4.462, 16.918], [-1.531, 0.831, 16.935], [0.039, 5.373, 16.907], [-3.086, 2.668, 18.418], [-1.514, 7.205, 18.414], [1.626, 3.573, 18.409], [-2.316, 4.893, 18.411], [0.83, 1.257, 18.414], [2.399, 5.798, 18.415], [-0.775, 3.115, 18.416], [-5.493, 2.202, 18.408], [3.938, 4.02, 18.417], [-4.678, 4.463, 19.906], [-1.533, 0.831, 19.916], [0.04, 5.373, 19.911], [-2.585, 6.279, 20.392], [0.561, 2.648, 20.39], [-4.157, 1.74, 20.392], [-2.055, 3.556, 20.874], [-6.777, 2.645, 20.873], [2.658, 4.466, 20.873], [-3.653, 5.354, 22.361], [-0.511, 1.717, 22.372], [1.061, 6.261, 22.378], [1.893, 2.186, 22.359], [-2.816, 1.275, 22.377], [-1.246, 5.819, 22.38], [-4.422, 3.126, 22.361], [5.012, 4.941, 22.377], [0.294, 4.043, 22.373], [-2.042, 3.563, 23.862], [-6.789, 2.642, 23.868], [2.657, 4.465, 23.86], [-2.581, 6.277, 24.365], [0.55, 2.648, 24.344], [-4.149, 1.73, 24.346], [-4.682, 4.463, 24.767], [-1.532, 0.803, 24.854], [0.038, 5.391, 24.875]]}, "structure_relaxed_in_r2scan": {"lattice_angstrom": [[6.291, 5.448, 0.0], [-7.864, 2.724, 0.0], [2.084, -1.791, 39.561]], "species": ["Cr", "Cr", "Cr", "Cr", "Cr", "Cr", "Cr", "Cr", "Cr", "Ti", "Ti", "Ti", "Cr", "Cr", "Cr", "Ti", "Ti", "Ti", "N", "N", "N", "N", "N", "N", "N", "Ti", "Ti", "Ga", "Ga", "N", "N", "N", "N", "N", "N", "N", "Ga", "Ga", "Ga", "Ga", "Ga", "Al", "Al", "Al", "Al", "Al", "Al", "Al", "N", "N", "N", "N", "N", "N", "N", "Ga", "Ga", "Ga", "Ga", "Ga", "Ga", "Ga", "N", "N", "N", "N", "N", "N", "N", "Al", "Al", "Al", "Al", "Al", "Al", "Al", "N", "N", "N", "N", "N", "N", "N", "Ga", "Ga", "Ga", "Ga", "Ga", "Ga", "Ga", "N", "N", "N", "N", "N", "N", "N", "Al", "Al", "Al", "Al", "Al", "Al", "Al", "N", "N", "N", "N", "N", "N", "N", "Ga", "Ga", "Ga", "Ga", "Ga", "Ga", "Ga", "N", "N", "N", "N", "N", "N", "N", "Al", "Al", "Al", "Al", "Al", "Al", "Ti", "N", "N", "N", "N", "N", "N", "N", "Ti", "Ti", "Ti", "Cr", "Cr", "Cr", "Ti", "Ti", "Ti", "Cr", "Cr", "Cr", "Cr", "Cr", "Cr", "Cr", "Cr", "Cr", "Ti", "Ti", "Ti", "Cr", "Cr", "Cr", "Ti", "Ti", "Ti", "Cr", "Cr", "Cr", "Cr", "Cr", "Cr", "Cr", "Cr", "Cr", "Ti", "Ti", "Ti", "Cr", "Cr", "Cr", "Ti", "Ti", "Ti", "Cr", "Cr", "Cr", "Cr", "Cr", "Cr", "Cr", "Cr", "Cr", "Ti", "Ti", "Ti", "Cr", "Cr", "Cr", "Ti", "Ti", "Ti"], "cartesian_positions_angstrom": [[-1.295, 3.032, -13.318], [1.84, 5.777, -13.286], [-5.986, 2.118, -13.302], [0.262, 1.258, -13.355], [-5.131, 4.453, -13.387], [-0.515, 5.353, -13.324], [-2.064, 0.815, -13.224], [-2.823, 4.901, -13.311], [3.479, 3.983, -13.27], [-3.519, 2.533, -11.799], [1.01, 3.575, -12.06], [-2.065, 7.228, -11.592], [-6.184, 3.625, -11.504], [-1.558, 4.373, -11.122], [3.226, 5.34, -11.022], [-0.793, 1.764, -10.889], [0.424, 6.13, -11.006], [-4.017, 5.318, -11.028], [-3.113, 3.765, -9.981], [-0.128, 3.582, -10.053], [-4.316, 1.071, -9.885], [3.074, 3.778, -9.706], [-1.386, 6.131, -10.084], [4.708, 5.797, -9.96], [-6.702, 3.547, -9.579], [-4.809, 2.929, -9.612], [1.521, 2.711, -9.604], [-1.545, 6.381, -8.182], [-1.57, 0.81, -8.083], [-3.045, 5.45, -7.265], [0.004, 5.493, -7.315], [-1.684, 8.064, -7.187], [-4.706, 2.738, -7.347], [-1.563, 2.656, -7.317], [1.548, 2.767, -7.321], [3.182, 5.472, -7.193], [1.654, 6.258, -7.969], [-6.457, 3.569, -7.668], [3.279, 3.69, -7.835], [-3.022, 3.693, -7.976], [-0.124, 3.72, -7.964], [-4.704, 2.723, -5.413], [-3.11, 5.44, -5.383], [-1.567, 2.7, -5.404], [-0.004, 5.462, -5.408], [-0.041, -0.042, -5.338], [1.567, 2.746, -5.395], [3.155, 5.461, -5.344], [-6.296, 3.632, -4.843], [3.156, 3.623, -4.815], [-3.137, 3.619, -4.823], [-1.563, 6.335, -4.772], [-1.572, 0.912, -4.773], [-0.005, 3.638, -4.826], [1.567, 6.365, -4.812], [-6.291, 3.632, -2.846], [3.145, 3.632, -2.846], [-3.145, 3.632, -2.846], [-1.573, 6.356, -2.846], [-1.573, 0.908, -2.846], [0.0, 3.632, -2.846], [1.573, 6.356, -2.846], [-4.718, 2.724, -2.178], [-3.145, 5.448, -2.178], [-1.573, 2.724, -2.178], [0.0, 5.448, -2.178], [0.0, 0.0, -2.178], [1.573, 2.724, -2.178], [3.145, 5.448, -2.178], [-4.718, 2.724, -0.286], [-3.145, 5.448, -0.286], [-1.573, 2.724, -0.286], [0.0, 5.448, -0.286], [0.0, 0.0, -0.286], [1.573, 2.724, -0.286], [3.145, 5.448, -0.286], [-6.291, 3.632, 0.286], [3.145, 3.632, 0.286], [-3.145, 3.632, 0.286], [-1.573, 6.356, 0.286], [-1.573, 0.908, 0.286], [0.0, 3.632, 0.286], [1.573, 6.356, 0.286], [-6.291, 3.632, 2.252], [3.145, 3.632, 2.252], [-3.145, 3.632, 2.252], [-1.573, 6.356, 2.252], [-1.573, 0.908, 2.252], [0.0, 3.632, 2.252], [1.573, 6.356, 2.252], [-4.718, 2.724, 2.919], [-3.145, 5.448, 2.919], [-1.573, 2.724, 2.919], [0.0, 5.448, 2.919], [0.0, 0.0, 2.919], [1.573, 2.724, 2.919], [3.145, 5.448, 2.919], [-4.713, 2.727, 4.811], [-3.146, 5.446, 4.811], [-1.574, 2.713, 4.821], [0.004, 5.447, 4.819], [-0.003, 0.008, 4.819], [1.578, 2.72, 4.814], [3.162, 5.448, 4.82], [-6.285, 3.628, 5.39], [3.149, 3.63, 5.392], [-3.144, 3.633, 5.392], [-1.579, 6.361, 5.368], [-1.567, 0.906, 5.427], [0.002, 3.622, 5.365], [1.589, 6.361, 5.37], [-1.589, 6.378, 7.319], [1.618, 6.363, 7.322], [0.001, 3.596, 7.32], [3.151, 3.628, 7.36], [-3.14, 3.634, 7.36], [-6.283, 3.627, 7.359], [-1.557, 0.904, 7.443], [0.01, 5.447, 7.854], [1.576, 2.719, 8.018], [-3.137, 5.448, 8.03], [-4.713, 2.721, 8.03], [-1.572, 2.75, 8.033], [3.138, 5.424, 8.053], [-7.821, 2.71, 8.056], [0.008, 5.474, 9.664], [-3.043, 5.404, 9.928], [-4.74, 2.685, 9.926], [-1.588, 2.771, 9.965], [3.15, 5.421, 9.989], [-7.791, 2.685, 9.999], [1.628, 2.823, 10.082], [-1.537, 0.918, 10.29], [1.506, 6.309, 10.479], [-1.472, 6.281, 10.487], [-0.038, 3.756, 10.481], [-3.198, 3.601, 10.574], [-6.252, 3.624, 10.717], [3.342, 3.624, 10.708], [-4.637, 4.493, 12.087], [0.041, 5.271, 12.115], [-1.56, 0.856, 12.214], [0.434, 2.699, 12.326], [-2.356, 6.415, 12.402], [-4.17, 1.431, 12.353], [2.708, 4.393, 12.924], [-6.761, 2.752, 12.949], [-2.158, 3.522, 12.977], [1.065, 6.279, 14.362], [-1.29, 5.808, 14.356], [0.272, 4.025, 14.381], [1.873, 2.206, 14.388], [-4.448, 3.126, 14.391], [-3.664, 5.356, 14.403], [-0.521, 1.73, 14.47], [4.995, 4.948, 14.478], [-2.838, 1.284, 14.47], [-2.09, 3.564, 15.906], [-6.793, 2.66, 15.894], [2.631, 4.467, 15.9], [-2.611, 6.285, 16.364], [0.541, 2.66, 16.365], [-4.183, 1.756, 16.36], [-4.707, 4.47, 16.873], [-1.56, 0.839, 16.896], [0.012, 5.382, 16.844], [-3.112, 2.673, 18.367], [-1.534, 7.206, 18.357], [1.602, 3.582, 18.353], [-2.341, 4.902, 18.358], [0.807, 1.264, 18.362], [2.371, 5.811, 18.357], [-0.798, 3.122, 18.359], [-5.518, 2.203, 18.357], [3.915, 4.022, 18.366], [-4.705, 4.47, 19.849], [-1.561, 0.835, 19.856], [0.014, 5.378, 19.847], [-2.607, 6.287, 20.33], [0.536, 2.653, 20.325], [-4.179, 1.75, 20.336], [-2.079, 3.564, 20.811], [-6.801, 2.654, 20.81], [2.632, 4.475, 20.808], [-3.671, 5.364, 22.299], [-0.53, 1.722, 22.301], [1.036, 6.267, 22.303], [1.875, 2.197, 22.291], [-2.84, 1.279, 22.302], [-1.27, 5.824, 22.31], [-4.444, 3.133, 22.288], [4.991, 4.946, 22.303], [0.274, 4.043, 22.299], [-2.068, 3.562, 23.787], [-6.805, 2.643, 23.791], [2.637, 4.47, 23.789], [-2.599, 6.269, 24.309], [0.536, 2.645, 24.272], [-4.17, 1.727, 24.276], [-4.7, 4.467, 24.709], [-1.54, 0.806, 24.768], [0.011, 5.38, 24.789]]}}], "notes_on_the_results": {"notes": ["in cell 1 one or more of the contact's atoms have at least four N neighbours, as in their nitride, which the mixed layer's thickness can miss; the barrier is that of this reacted interface", "in cell 1 the two interfaces together hold much more N than the semiconductor's formula gives, as the search could add and remove atoms; a real contact with less N to draw on could have another barrier", "the search could add or remove atoms at the chemical potentials given, as if from a reservoir, and the interface energy includes what that gained; had the two crystals been their only source, with pure elements left over or the alloy's proportions shifted, the same cells would give 0.84 J/m², or less if those elements reacted in turn"]}, "run_times": ["structure search with the learned potential PET-MAD (202 atoms): 1,245 s on 16 vCPUs (AMD EPYC).", "r²SCAN relaxation in our DFT code (202 atoms): 730 s on 16 vCPUs (Intel Xeon).", "r²SCAN single point in our DFT code (202 atoms): 2,369 s on 16 vCPUs (AMD EPYC)."]}